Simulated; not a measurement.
{"reaction": "Sc(SMe)3 → Sc(SMe)2 + SMe", "what": "Loss of SMe from tris(methanethiolato)scandium as a radical, in the gas", "ligands": {"SMe": "methanethiolato"}, "about": "Each species is calculated as one uncharged molecule in vacuum, in its lowest form found, whatever its form in a real solid, liquid or vapour. Molecules are chosen to fill series, and some have never been made.", "series": ["Loss of SMe from M(SMe)3 as a radical, in the gas", "Loss of X from ScX3 as a radical, in the gas", "Loss of SMe from Sc(SMe)Z2 as a radical, in the gas"], "method": {"program": "The DFT code, in Gaussian basis sets, with all electrons and scalar relativity (X2C).", "structures": "Shapes, conformers and spins were searched with the learned potential OrbMol-v2. The lowest few of each spin were then relaxed in PBE0-D3(BJ), which also gave the harmonic vibrations. That used x2c-TZVPPall on C and H, and the energies' basis on other atoms.", "energies": "Single points on those structures, each with a search for lower electronic states, in x2c-TZVPPall (quadruple zeta from K on) with added diffuse functions, and with no counterpoise correction. Open shells are unrestricted, and so is a singlet where that lowers it. Each species has the spin that is lowest in ωB97M-V, which is the main method. ωB97M(2) is a double hybrid. Its second-order term can fail badly for a partly filled d shell, above all in the first row.", "CCSD(T)": "On restricted Hartree–Fock orbitals, in x2c-TZVPPall, plus MP2's change on going to x2c-QZVPPall with added diffuse functions. Hf to Hg instead have cc-pwCVTZ-PP and cc-pwCVQZ-PP, with core potentials. The valence is correlated, with any shells just under it, and the rest is frozen. It isn't extrapolated to a complete basis.", "thermal_terms": "An ideal gas at 1 bar, of rigid rotors with PBE0-D3(BJ)'s unscaled harmonic vibrations. The entropy of modes under about 100 cm⁻¹ is damped by Grimme's formula. Only one conformer counts, so entropies and free energies of floppy molecules are rough. All the methods share these terms, and the spin–orbit shift.", "charges_and_bond_orders": "Intrinsic charges and spin populations come from the DFT code's own form of intrinsic atomic orbitals, and bond orders are Wiberg–Mayer indices in similar orbitals.", "spin_orbit_coupling": "Only degenerate radicals' first-order lowering is counted, from their PBE0 orbitals, or for a free atom from the DFT code's built-in PBE atom."}, "check_against_measurements": "This reaction counts as unchecked, as the check had too few cases like it. On 30 measured transition metals' bond enthalpies (nearly all to F, Cl or methyl, and none of them to Zr or Hf), ωB97M-V is off by a mean of 18 kJ/mol (4.8%), and passes the marks that were set beforehand.", "check_of_the_search": "Of 139 random reactions that were searched again, with 2.5 times the effort and other random starts, 0 of 263 species and 2 of 32 saddles came out over 4 kJ/mol lower. The largest fall in a barrier was 41 kJ/mol (13%). The reaction enthalpies moved by a mean of 0.1 kJ/mol (0.04%). That leaves out 1 whose repeat hadn't ended.", "products_less_reactants": {"enthalpy_at_298_K_kJ_per_mol": {"ωB97M-V": 360.6, "PBE0-D3(BJ)": 361.7, "r²SCAN-D4": 363.4, "ωB97M(2)": 365.3, "CCSD(T)": 372.1}, "agreement": "The 5 values agree on its sign. They span 11 kJ/mol, or 3% of ωB97M-V's.", "its_parts_kJ_per_mol": {"ωB97M-V electronic energy": 373.3, "spin–orbit shift": -2.2, "PBE0-D3(BJ) zero-point energy": -10.7, "heating to 298 K": 0.2}, "PBE0-D3(BJ)_entropy_at_298_K_J_per_mol_K": 159, "ωB97M-V_Gibbs_energy_at_1_bar_kJ_per_mol": {"298 K": 313, "500 K": 278, "700 K": 243}, "D3(BJ)_dispersion's_part_of_PBE0's_value_kJ_per_mol": 15.0}, "the_broken_bond_in_PBE0-D3(BJ)": {"ligand": "SMe", "distances_Å": {"Sc–S": 2.393}, "bond_order": 0.93, "relaxed_force_constant_N_per_m": 162, "ligand's_intrinsic_charge_e": -0.41, "ligand's_Bader_charge_e": -0.63, "electronic_energy_to_part_the_unrelaxed_fragments_kJ_per_mol": 384, "their_relaxation_afterwards_kJ_per_mol": {"the rest": -8, "the ligand": -2}}, "ceilings_on_the_rate": {"method": "A rough ceiling, as no path was searched: the equilibrium constant, times the rate at which the two products would rejoin if every collision of hard spheres 5 Å across did so, and at most kT/h. A barrier to rejoining, a change of spin or the need to line up makes the real rate lower, perhaps by powers of ten. It's the forward rate alone, in the high-pressure limit, so a small molecule at a reactor's pressure can be far slower, and a surface far faster. The rates aren't checked against measurements, and an error of 10 kJ/mol changes one 8-fold at 300 °C. The methods share their entropies, whose error can be tenfold too, and isn't in the spread.", "200 °C": {"log10_of_the_rate_per_s": {"ωB97M-V": -21.4, "PBE0-D3(BJ)": -21.5, "r²SCAN-D4": -21.7, "ωB97M(2)": -21.9, "CCSD(T)": -22.7}, "spread_across_methods_in_powers_of_ten": 1.3, "in_ωB97M-V": {"set_by": "the products' parting", "ΔH_kJ_per_mol": 359, "log10_of_the_prefactor_of_exp(−ΔH/RT)_per_s": 18.2}}, "300 °C": {"log10_of_the_rate_per_s": {"ωB97M-V": -14.4, "PBE0-D3(BJ)": -14.5, "r²SCAN-D4": -14.7, "ωB97M(2)": -14.9, "CCSD(T)": -15.5}, "spread_across_methods_in_powers_of_ten": 1.0, "in_ωB97M-V": {"set_by": "the products' parting", "ΔH_kJ_per_mol": 358, "log10_of_the_prefactor_of_exp(−ΔH/RT)_per_s": 18.2}}, "400 °C": {"log10_of_the_rate_per_s": {"ωB97M-V": -9.5, "PBE0-D3(BJ)": -9.6, "r²SCAN-D4": -9.7, "ωB97M(2)": -9.9, "CCSD(T)": -10.4}, "spread_across_methods_in_powers_of_ten": 0.9, "in_ωB97M-V": {"set_by": "the products' parting", "ΔH_kJ_per_mol": 357, "log10_of_the_prefactor_of_exp(−ΔH/RT)_per_s": 18.2}}}, "species": [{"species": "Sc(SMe)3", "name": "tris(methanethiolato)scandium", "formula": "C3H9S3Sc", "spin": "singlet", "starts_relaxed": {"by the learned potential": 32, "by DFT, until clearly higher": 3}, "in_PBE0-D3(BJ)": {"bonds_to_the_centre": [{"ligand": "SMe", "count": 2, "distances_Å": {"Sc–S": 2.363}, "bond_order": 0.98, "relaxed_force_constant_N_per_m": 181, "ligand's_intrinsic_charge_e": -0.37}, {"ligand": "SMe", "count": 1, "distances_Å": {"Sc–S": 2.393}, "bond_order": 0.93, "relaxed_force_constant_N_per_m": 162, "ligand's_intrinsic_charge_e": -0.41}], "angles_degrees": {"S–Sc–S": [117, 120, 122]}, "centre's_charge_e": {"intrinsic": 1.14, "Bader": 1.84}, "dipole_moment_D": 1.82, "highest_filled_level_eV": -6.93, "orbital_gap_eV": 4.89, "zero_point_energy_kJ_per_mol": 305.2, "entropy_at_298_K_J_per_mol_K": 484, "strongest_harmonic_infrared_bands_[cm⁻¹,km/mol]": [[445, 278], [2824, 52], [3001, 16], [3059, 26], [3111, 18]], "atoms_Å": "Sc 0.000 0.000 0.000; C -0.862 1.052 2.670; S 0.307 1.809 1.489; H -1.262 0.087 2.331; H -0.355 0.882 3.618; H -1.708 1.720 2.821; C -1.582 -2.693 -1.148; S -1.653 -1.690 0.373; H -0.777 -2.380 -1.811; H -2.534 -2.610 -1.671; H -1.420 -3.733 -0.870; C -0.506 0.614 -2.532; S 1.170 0.088 -2.052; H -0.493 1.638 -2.898; H -1.269 0.588 -1.718; H -0.912 -0.050 -3.292"}}, {"species": "Sc(SMe)2", "name": "bis(methanethiolato)scandium", "formula": "C2H6S2Sc", "spin": "doublet", "⟨S²⟩_in_ωB97M-V": 0.752, "starts_relaxed": {"by the learned potential": 32, "by DFT, until clearly higher": 3}, "in_PBE0-D3(BJ)": {"bonds_to_the_centre": [{"ligand": "SMe", "count": 1, "distances_Å": {"Sc–S": 2.374}, "bond_order": 0.87, "relaxed_force_constant_N_per_m": 171, "ligand's_intrinsic_charge_e": -0.43}, {"ligand": "SMe", "count": 1, "distances_Å": {"Sc–S": 2.358}, "bond_order": 0.93, "relaxed_force_constant_N_per_m": 177, "ligand's_intrinsic_charge_e": -0.38}], "angles_degrees": {"S–Sc–S": [137]}, "centre's_charge_e": {"intrinsic": 0.81, "Bader": 1.34}, "centre's_intrinsic_spin_population": 1.01, "dipole_moment_D": 2.27, "highest_filled_level_eV": -4.69, "orbital_gap_eV": 2.63, "zero_point_energy_kJ_per_mol": 201.1, "entropy_at_298_K_J_per_mol_K": 399, "strongest_harmonic_infrared_bands_[cm⁻¹,km/mol]": [[355, 37], [440, 137], [1392, 122], [2795, 135], [3096, 31]], "atoms_Å": "Sc 0.000 0.000 0.000; C -0.872 -1.082 2.355; S -1.405 -1.758 0.755; H -0.171 -0.216 2.286; H -1.725 -0.713 2.923; H -0.338 -1.833 2.935; C -0.365 -0.497 -2.669; S 0.724 0.842 -2.080; H -1.170 -0.083 -3.273; H 0.210 -1.215 -3.250; H -0.859 -1.084 -1.867"}}, {"species": "SMe", "name": "methanethiyl radical", "formula": "CH3S", "smiles": "C[S]", "spin": "doublet", "⟨S²⟩_in_ωB97M-V": 0.753}], "run_times": ["search over shapes, conformers and spins, with the learned potential OrbMol-v2, 3 runs (5 to 16 atoms): 11 to 103 s each on 4 vCPUs (AMD EPYC, Intel Xeon).", "PBE0-D3(BJ) relaxations and vibrations, in the DFT code (16 atoms): 471 s on 8 vCPUs (Intel Xeon).", "single points in four functionals, with PBE0's charges and bond orders, in the DFT code (16 atoms): 144 s on 8 vCPUs (AMD EPYC).", "PBE0-D3(BJ) relaxations and vibrations, in the DFT code, 2 runs (5 to 11 atoms): 32 to 653 s each on 4 vCPUs (AMD EPYC).", "single points in four functionals, with PBE0's charges and bond orders, in the DFT code, 2 runs (5 to 11 atoms): 24 to 392 s each on 4 vCPUs (AMD EPYC).", "CCSD(T) in a triple-zeta basis, and MP2 in a quadruple-zeta one, in the DFT code, 2 runs (11 to 16 atoms): 308 to 497 s each on 16 vCPUs (AMD EPYC).", "CCSD(T) in a triple-zeta basis, and MP2 in a quadruple-zeta one, in the DFT code (5 atoms): 15 s on 4 vCPUs (AMD EPYC).", "PBE0-D3(BJ) single points of the two unrelaxed fragments, in the DFT code (11 atoms): 24 s on 4 vCPUs (AMD EPYC)."]}